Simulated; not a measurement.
{"formula": "Cu2Au5Al", "space_group": "Pbam", "property": "band gap", "method": {"name": "HSE06, without phonons or spin–orbit coupling", "program": "dft", "known_error": "In our tests HSE06 closed several narrow gaps, of up to 0.3 eV, and an optical one of 0.75 eV. A zero can also be false where the real crystal has a lower symmetry."}, "values": {"band_gap_eV": 0.0, "band_gap_with_spin_orbit_eV": null}, "structure": {"cell": {"a": 5.548, "b": 10.971, "c": 4.113}, "sites": [["Cu", "4g", 0.1981, 0.1325, 0], ["Au", "2b", 0, 0, 0.5], ["Au", "4g", 0.2054, 0.3897, 0], ["Au", "4h", 0.0603, 0.7356, 0.5], ["Al", "2d", 0, 0.5, 0.5]], "relaxed_in": "r²SCAN", "starting_structure": "a calculated one from the Alexandria database"}, "ground_state": {"method": "r²SCAN", "program": "dft", "energy_above_hull_meV_per_atom": 11, "band_gap_eV": 0.0, "band_gap_with_spin_orbit_eV": 0.0, "magnetic_order": "none"}, "notes_on_the_results": {"notes": ["HSE06 with spin–orbit coupling wasn't run, since so plain a metal would have no gap with it either."]}, "run_times": {"this_property": ["HSE06 single point with band energies (16 atoms, 64 k-points, bands at 6 k-points): 2.2 min on 16 vCPUs (Intel Xeon)."]}}